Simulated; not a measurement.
{"formula": "Nb2WMo", "space_group": "F-43m", "property": "relaxed structure and formation energy", "method": {"name": "r²SCAN", "program": "dft", "known_error": "On alloys and other crystals with few anions or none in our tests, it missed measured formation enthalpies by 0.05 eV per atom and volumes by 1.5% on average. Its competing phases and elements may have used any of our builds. Put on one zero, their energies agreed within 0.13 meV per atom in nine of ten, but about one magnetic run in fifty ended in another state."}, "notes": ["A learned potential took the relaxation's first steps, and DFT finished it. No distortion of lower symmetry was looked for, except any that an order of spins or orbitals brings, so the crystal may be unstable against one.", "The values with spin–orbit coupling rest on a further run, with no atom moved. All the others leave it out.", "The hull is built from a list of measured and predicted phases of these elements, in the same method. Most of those were relaxed by a learned potential and then loosely by DFT, which in a few left the potential's cell as it was.", "In our tests the cohesive energies of 22 transition metals missed by 0.4 eV per atom on average, and a compound carries its elements' errors in proportion.", "The states at the Fermi level are averaged over about 0.1 eV.", "A label such as Nb1 counts that element's sites, in the structure's order.", "The formation energy is relative to bcc Nb, bcc W and bcc Mo."], "values": {"formation_energy_eV_per_atom": -0.071, "energy_above_hull_meV_per_atom": 25, "cohesive_energy_eV_per_atom": 6.69, "band_gap_eV": 0.0, "states_at_fermi_level_per_eV_per_atom": 0.58, "unenhanced_sommerfeld_coefficient_mJ_per_K2_per_mol_of_atoms": 1.38, "density_g_per_cm3": 11.58, "volume_Å3_per_atom": 16.68, "magnetic_order": "none", "formation_energy_with_spin_orbit_eV_per_atom": -0.064, "band_gap_with_spin_orbit_eV": 0.0, "states_at_fermi_level_with_spin_orbit_per_eV_per_atom": 0.58, "dimensions_of_bonding": 3, "is_polar": false, "nearest_neighbours_Å": {"Nb–Mo": 2.79, "Nb–Nb": 2.79, "Nb–W": 2.79}, "neighbours": {"Nb1": "4 Nb at 2.79 Å, 4 Mo at 2.79 Å and 6 W at 3.22 Å", "Nb2": "4 Nb at 2.79 Å, 4 W at 2.79 Å and 6 Mo at 3.22 Å", "W": "10 Nb (4 at 2.79 and 6 at 3.22 Å) and 4 Mo at 2.79 Å", "Mo": "10 Nb (4 at 2.79 and 6 at 3.22 Å) and 4 W at 2.79 Å"}, "lowest_mixture_of_other_formulas": [{"formula": "Nb5Mo4", "space_group": "P-3m1", "share_of_atoms": 0.409, "formation_energy_eV_per_atom": -0.125, "structure_is_by_analogy": true}, {"formula": "NbW", "space_group": "Fd-3m", "share_of_atoms": 0.409, "formation_energy_eV_per_atom": -0.058, "structure_is_from": "OQMD"}, {"formula": "Nb3W2Mo3", "space_group": "Immm", "share_of_atoms": 0.182, "formation_energy_eV_per_atom": -0.117, "structure_is_by_analogy": true}], "energy_above_that_mixture_meV_per_atom": 25}, "structure": {"cell": {"a": 6.439}, "sites": [["Nb", "4a", 0, 0, 0], ["Nb", "4c", 0.25, 0.25, 0.25], ["W", "4b", 0.5, 0.5, 0.5], ["Mo", "4d", 0.75, 0.75, 0.75]], "relaxed_in": "r²SCAN", "before_relaxation": {"source": "a calculated one from the Open Quantum Materials Database", "space_group": "F-43m", "cell": {"a": 6.469}, "sites": [["Nb", "4a", 0, 0, 0], ["Nb", "4c", 0.25, 0.25, 0.25], ["W", "4b", 0.5, 0.5, 0.5], ["Mo", "4d", 0.75, 0.75, 0.75]]}}, "notes_on_the_results": {"notes": ["Another structure of this formula, one built by analogy with a form of Ta₂WMo, in space group Fm-3m, lies 10 meV per atom below the crystal. That structure has a formation energy of −0.080 eV per atom and 16.8 Å³ per atom, and is listed with 4 atoms in its primitive cell. On its own mesh of k-points, that structure's gap is zero in r²SCAN.", "No lower state came from starting with parallel spins."]}, "run_times": {"relaxation_and_ground_state": ["The learned potential PET-MAD, first guess at the structure, which DFT may not use (4 atoms): 15 s on 4 vCPUs (AMD EPYC).", "r²SCAN single point, 4 runs (4 atoms): from 5 s (8×8×8 k-mesh, light settings) to 9 s (8×8×8 k-mesh, spin-polarised, light settings) on 4 vCPUs (Intel Xeon), summing to 28 s.", "r²SCAN relaxation, 2 runs (4 atoms): 8 s (8×8×8 k-mesh, 5 steps) and 17 s (15×15×15 k-mesh, 4 steps) on 4 vCPUs (Intel Xeon).", "r²SCAN single point with band energies (4 atoms, 9×9×9 k-mesh, bands at 132 k-points): 10 s on 4 vCPUs (Intel Xeon).", "r²SCAN single point with density of states (4 atoms, 13×13×13 k-mesh): 13 s on 4 vCPUs (Intel Xeon).", "r²SCAN+SOC single point with density of states (4 atoms, 13×13×13 k-mesh): 8 s on 16 vCPUs (AMD EPYC).", "Together these used 8.2 vCPU-minutes."]}}